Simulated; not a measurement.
{"formula": "C10H12N2OS2", "space_group": "P-1", "property": "refractive index and optical absorption", "method": {"name": "r²SCAN+rVV10 by independent particles, moved to HSE06's gap, without excitons, local fields, phonons or spin–orbit coupling", "program": "dft", "known_error": "In our tests on three crystals of molecules or rare-gas atoms the refractive index was 6 to 9% too high, partly because their relaxed cells are denser than the measured ones."}, "notes": ["Local fields, which are strong in a molecule or a molecular ion, would lower the index most along its bonds, and can halve the birefringence, though they hardly changed a carbonate's.", "The onsets rest on HSE06's gap, which is too narrow in such crystals, and leave out excitons, which lower a real edge and so take back much of that error, or reverse it. In our two tests, that gap lay 0.3 and 0.4 eV above the measured edge of absorption.", "Coordinates of k are in the reciprocal axes of the conventional cell.", "The remaining notes are on the crystal's structure and ground state.", "In a crystal of molecules, the gap in r²SCAN+rVV10 was typically 35 to 45% narrower than by G₀W₀ in our tests."], "values": {"refractive_index_at_long_wavelengths": 1.93, "electronic_permittivity": 3.83, "refractive_index_at_589_nm": 2.07, "refractive_index_at_589_nm_by_polarisation": {"at 42° from a": 1.6, "nearly perpendicular to the ab plane": 1.97, "at 41° from b": 2.63}, "birefringence_at_long_wavelengths": 0.759, "birefringence_at_589_nm": 1.036, "abbe_number": 7.5, "onset_of_direct_absorption_at_1_per_μm_eV": 3.26, "onset_above_band_gap_eV": 0.16, "onset_of_direct_absorption_at_10_per_μm_eV": 3.28, "direct_absorption_at_589_nm_per_μm": 0, "efficiency_of_an_ideal_solar_cell_0.5_μm_thick_by_direct_absorption_percent": 2.4}, "structure": {"cell": {"a": 4.543, "b": 11.183, "c": 11.675, "alpha": 66.56, "beta": 86.38, "gamma": 91.37}, "sites": [["C", "2i", 0.0237, 0.3038, 0.1055], ["C", "2i", 0.0728, 0.1535, 0.3179], ["C", "2i", 0.0899, 0.3445, 0.5712], ["C", "2i", 0.1271, 0.7795, 0.64], ["C", "2i", 0.1552, 0.1952, 0.1893], ["C", "2i", 0.1756, 0.627, 0.8533], ["C", "2i", 0.1751, 0.1298, 0.7844], ["C", "2i", 0.2474, 0.6673, 0.725], ["C", "2i", 0.3708, 0.1316, 0.14], ["C", "2i", 0.459, 0.5148, 0.2419], ["H", "2i", 0.0781, 0.3339, 0.0058], ["H", "2i", 0.1466, 0.6778, 0.4053], ["H", "2i", 0.137, 0.3855, 0.47], ["H", "2i", 0.1711, 0.0687, 0.384], ["H", "2i", 0.1703, 0.4122, 0.6097], ["H", "2i", 0.1917, 0.8109, 0.541], ["H", "2i", 0.2359, 0.9674, 0.9419], ["H", "2i", 0.2729, 0.5433, 0.9207], ["H", "2i", 0.3219, 0.4972, 0.1759], ["H", "2i", 0.3238, 0.5518, 0.2995], ["H", "2i", 0.3611, 0.4126, 0.8084], ["H", "2i", 0.4206, 0.1732, 0.0382], ["O", "2i", 0.4283, 0.6036, 0.6745], ["N", "2i", 0.3017, 0.0182, 0.8481], ["N", "2i", 0.4985, 0.0302, 0.2113], ["S", "2i", 0.0637, 0.8065, 0.143], ["S", "2i", 0.2872, 0.1974, 0.6247]], "relaxed_in": "r²SCAN+rVV10", "starting_structure": "a measured one from the Crystallography Open Database"}, "ground_state": {"method": "r²SCAN+rVV10", "program": "dft", "energy_above_hull_meV_per_atom": 236, "magnetic_order": "none"}, "notes_on_the_results": {"notes": ["Every transition is moved up by 0.69 eV, which makes the least direct gap 3.26 eV, as in HSE06. The band gap in HSE06 is 3.10 eV, and without phonons nothing is absorbed between the two.", "The transition across r²SCAN+rVV10's least direct gap, at the zone-boundary point k = (0.5, −0.5, 0), is forbidden or nearly so: its Kane energy 2|p|²/m is under 0.01 eV. The first transition at that point whose mean Kane energy is 1 eV or more lies 0.08 eV higher. But absorption is strong just above that gap, so the transition across the least direct gap doesn't describe the edge.", "Some polarisation reaches 1 per μm at 3.26 eV, and at 3.44 eV all of them do, a spread of 0.19 eV. The first polarisation lies at 43° from a and the last nearly perpendicular to the ab plane, 90° apart.", "Up to 10 eV, the mean ε₂, smoothed by 0.1 eV, has peaks of 12 at 3.5 eV, 1.6 at 5.0 eV, 2.1 at 5.8 eV and 2.1 at 7.7 eV.", "The mean indices, the absorption, its onsets and the efficiency are from n and k averaged over the three principal polarisations, whose permittivities are the eigenvalues of the complex tensor. The electronic permittivity is the mean of those eigenvalues in the static limit, and so needn't be the mean index squared.", "Sunlight (AM1.5G) offers 1.3 mA/cm² above the band gap of 3.10 eV, of which a film 500 nm thick on a mirror, with no reflection at its front, absorbs 0.9 by direct transitions. With only the radiative loss of a perfect absorber with that gap, a film's efficiency would be 2.4%.", "The remaining notes are on the crystal's structure and ground state.", "Its volume ends 7% smaller than in the measured structure from which it began. The calculation leaves out thermal and zero-point expansion."]}, "run_times": {"this_property": ["HSE06 single point with band energies (54 atoms, 20 k-points, bands at 6 k-points): 64 s on 32 vCPUs (Intel Xeon).", "r²SCAN+rVV10 single point with independent-particle optics (54 atoms, 36 k-points, 18-point k-mesh for the optics, 211 bands, k·p interpolation between the k-points): 33 s on 16 vCPUs (AMD EPYC).", "r²SCAN+rVV10 single point with independent-particle optics (54 atoms, 36 k-points, 1 k-point for the optics, 76 empty bands): 35 s on 16 vCPUs (Intel Xeon).", "Together these used 52 vCPU-minutes."]}}